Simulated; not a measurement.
{"formula": "Fe3OF7", "space_group": "Cc", "property": "relaxed structure and formation energy", "method": {"name": "r²SCAN+U (U = 2.5 eV on Fe)", "program": "dft", "known_error": "On oxides and halides with a U in our tests, it missed measured formation enthalpies by 0.03 eV per atom and volumes by 1% on average. Its competing phases and elements may have used any of our builds. Put on one zero, their energies agreed within 0.13 meV per atom in nine of ten, but about one magnetic run in fifty ended in another state."}, "notes": ["A learned potential took the relaxation's first steps, and DFT finished it. No distortion of lower symmetry was looked for, except any that an order of spins or orbitals brings, so the crystal may be unstable against one.", "The hull is built from a list of measured and predicted phases of these elements, in the same method. Most of those were relaxed by a learned potential and then loosely by DFT, which in a few left the potential's cell as it was.", "The energies of the metals with a U, and of O₂, F₂ and Cl₂, each have a shift that is fitted to measured formation enthalpies.", "In our tests on fluorides of Cr and Co, the method favoured the metal's higher valence by about 0.2 eV per metal atom, which bears on the energy above the hull.", "A label such as Fe1 counts that element's sites, in the structure's order.", "The formation energy is relative to Fe's fitted energy, O₂'s fitted energy and F₂'s fitted energy.", "In our tests on five chlorides and bromides, the gap in r²SCAN with a U was up to 1.5 eV too narrow. We have tested no fluoride, whose gap may be several eV too narrow.", "r²SCAN+U can choose the wrong magnetic order, or give one to a crystal that really has none."], "values": {"formation_energy_eV_per_atom": -2.347, "energy_above_hull_meV_per_atom": 149, "band_gap_eV": 2.84, "gap_is_direct": false, "least_direct_gap_eV": 2.86, "density_g_per_cm3": 3.51, "volume_Å3_per_atom": 13.61, "magnetic_order": "antiferromagnetic", "kind_of_order_is_decided_in_this_method": true, "net_moment_μB_per_formula_unit": 0.0, "dimensions_of_bonding": 3, "is_polar": true, "nearest_neighbours_Å": {"Fe–O": 1.89, "Fe–F": 1.92}, "neighbours": {"Fe1, Fe2 and Fe3": "1 O at 1.89 to 1.97 Å and 5 F at 1.92 to 2.13 Å", "O": "3 Fe (1 at 1.89, 1 at 1.91 and 1 at 1.97 Å)", "F1, F2, F3, F4, F5 and F7": "2 Fe at 1.92 to 2.01 Å (95 to 109° apart)", "F6": "3 Fe (1 at 2.09, 1 at 2.11 and 1 at 2.13 Å)"}, "shortest_distances_of_other_pairs_Å": {"Fe–Fe": 2.91}, "lowest_mixture_of_other_formulas": [{"formula": "FeF3", "space_group": "R-3c", "share_of_atoms": 0.849, "formation_energy_eV_per_atom": -2.638, "structure_is_from": "the Materials Project"}, {"formula": "Fe2O3", "space_group": "R-3c", "share_of_atoms": 0.151, "formation_energy_eV_per_atom": -1.703, "structure_is_from": "the Materials Project"}], "energy_above_that_mixture_meV_per_atom": 149}, "structure": {"cell": {"a": 10.692, "b": 5.72, "c": 10.39, "beta": 109.52}, "sites": [["Fe", "4a", 0, 0.0057, 0], ["Fe", "4a", 0.002, 0.2815, 0.2654], ["Fe", "4a", 0.2429, 0.2288, 0.5051], ["O", "4a", 0.1082, 0.0379, 0.3885], ["F", "4a", 0.0913, 0.2432, 0.1324], ["F", "4a", 0.1237, 0.2288, 0.6147], ["F", "4a", 0.1318, 0.4831, 0.3874], ["F", "4a", 0.366, 0.0243, 0.6397], ["F", "4a", 0.3676, 0.263, 0.4061], ["F", "4a", 0.3813, 0.4673, 0.6254], ["F", "4a", 0.3928, 0.2605, 0.8822]], "relaxed_in": "r²SCAN+U (U = 2.5 eV on Fe)", "before_relaxation": {"source": "a calculated one from the Alexandria database", "space_group": "Cc", "cell": {"a": 10.766, "b": 5.898, "c": 10.676, "beta": 109.95}, "sites": [["Fe", "4a", 0, 0.0038, 0], ["Fe", "4a", 0.0014, 0.2637, 0.2631], ["Fe", "4a", 0.2422, 0.2349, 0.5032], ["O", "4a", 0.1092, 0.0317, 0.3888], ["F", "4a", 0.0942, 0.2312, 0.1343], ["F", "4a", 0.1217, 0.2322, 0.6085], ["F", "4a", 0.1288, 0.4716, 0.3814], ["F", "4a", 0.3671, 0.0402, 0.6395], ["F", "4a", 0.3692, 0.2633, 0.4077], ["F", "4a", 0.3794, 0.4742, 0.621], ["F", "4a", 0.391, 0.2715, 0.8773]]}}, "notes_on_the_results": {"notes": ["Through its 1 O and 5 F, each Fe shares edges with 4 Fe.", "Another structure of this formula, one from the Materials Project in space group R3m, is level with the crystal, and its volume is about 4% smaller.", "Occupations of the d shells' natural orbitals, out of 1 for each spin, with U = 2.5 eV on Fe: Fe1, majority 1.00, 0.99 × 4 and minority 0.25, 0.20, 0.10, 0.08, 0.07; Fe2, majority 1.00, 0.99 × 4 and minority 0.25, 0.19, 0.09, 0.08 × 2; Fe3, majority 1.00, 0.99 × 4 and minority 0.25, 0.19, 0.11, 0.09, 0.07.", "The band gap is indirect, from Γ to the zone-boundary point k = (1, 0, −0.5). The least direct gap lies at Γ. Here k is in the reciprocal axes of the conventional cell."]}, "run_times": {"relaxation_and_ground_state": ["The learned potential PET-OMat, first guess at the structure, which DFT may not use (22 atoms): 10 s on 4 vCPUs (AMD EPYC).", "r²SCAN+U single point, 7 runs (22 atoms, 32 k-points): from 13 s (light settings) to 35 s (spin-polarised) on 4 vCPUs (AMD EPYC), summing to 2.8 min.", "r²SCAN+U single point, 28 runs (spin-polarised): from 10 s (22 atoms, 32 k-points, light settings) to 53 s (44 atoms, 72 k-points) on 16 vCPUs, summing to 8.0 min.", "r²SCAN+U relaxation, 4 runs (spin-polarised): from 26 s (22 atoms, 32 k-points, 6 steps) to 33 s (44 atoms, 16 k-points, 5 steps) on 16 vCPUs (AMD EPYC), summing to 1.9 min.", "r²SCAN+U single point with band energies, 2 runs (22 atoms, 144 k-points, spin-polarised): 52 s (bands at 29 k-points) and 78 s (bands at 131 k-points) on 16 vCPUs (AMD EPYC).", "Together these used 3.4 vCPU-hours."]}}